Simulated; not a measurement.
{"formula": "ZnPd2PtO6", "space_group": "Cmmm", "property": "optical response and colour of a metal", "method": {"name": "r²SCAN", "program": "dft", "known_error": "In our tests on 21 metals, its reflectance near 633 nm missed the measured one by 4 percentage points in the median, but by 19 to 28 in copper, TiN and AuAl₂, and in an earlier test by 38 in VN."}, "notes": ["The spectrum is that of independent particles, without local fields or spin–orbit coupling. The free electrons' damping isn't calculated, but taken as 0.1 eV. The transitions between bands are smeared by 0.1 eV, and their lifetimes, which would smooth peaks and dips, are left out.", "A reflectance is a flat surface's at normal incidence, and the colour is that of its mirror reflection in daylight. They and ε are means over polarisations. The film is free-standing and has that mean ε, and the sunlight is AM1.5G. The sphere is far smaller than the wavelength, and a value for a range is a mean over photon energy. The dip is the lowest clear local minimum from 390 to 750 nm, and its place is only rough."], "caution": "Some of these results are doubtful; see the notes after them.", "values": {"unscreened_plasma_energy_of_free_electrons_eV": null, "polarisation_of_plasmon_and_onset": "none, as they are those of the mean ε", "lowest_plasmon_eV": null, "interband_onset_eV": null, "reflectance_percent": {"450 nm": 43, "550 nm": 45, "633 nm": 45, "650 nm": 45}, "permittivity_at_633_nm": {"ε1": 9.7, "ε2": 17}, "dip_in_reflectance": {"wavelength_nm": 740, "reflectance_percent": 41}, "interband_ε2": {"0.5 eV": 6.4, "0.75 eV": 11, "1 eV": 3.8, "1.25 eV": 12, "1.5 eV": 15, "2 eV": 17, "3 eV": 9.8, "5 eV": 4.4}, "colour_CIELAB": {"L*": 73, "a*": -2, "b*": 3, "C*": 4}, "sunlight_absorbed_by_an_opaque_piece_percent": 56, "daylight_through_a_10_nm_film_percent": 29, "width_of_hyperbolic_range_eV": 0.0, "absorption_of_a_small_sphere_in_water_um2_per_um3": {"400 to 700 nm": 16, "700 to 1350 nm": 3.5}, "mean_interband_ε2_from_800_to_2500_nm": 9.7}, "structure": {"cell": {"a": 7.127, "b": 9.913, "c": 3.132}, "sites": [["Zn", "2a", 0, 0, 0], ["Pd", "4f", 0.25, 0.25, 0.5], ["Pt", "2b", 0.5, 0, 0], ["O", "4j", 0, 0.1492, 0.5], ["O", "8p", 0.2079, 0.3733, 0]], "relaxed_in": "r²SCAN", "starting_structure": "a calculated one from the Open Quantum Materials Database"}, "ground_state": {"method": "r²SCAN", "program": "dft", "energy_above_hull_meV_per_atom": 37, "magnetic_order": "none"}, "notes_on_the_results": {"notes": ["In this method it is a semimetal, whose few free carriers depend on how the Fermi level is smeared. Their plasma energy comes out about 0.4 eV (0.3 along a, 0.3 along b and 0.6 along c), which is too rough to count as a value, and the plasmon gets none either.", "Up to 8 eV, the mean ε₂ of the transitions between bands has local peaks of 11 at 0.7 eV, 19 at 1.4 eV, 17 at 2.0 eV and 5.9 at 6.2 eV. It is already over 1 at 0.3 eV, the lowest energy that is looked at, so no onset is given.", "At 633 nm, by axis, ε is 13 + 13i along a, 9.1 + 25i along b and 7.0 + 13i along c. Depending on the polarisation, it reflects 42% along a, 53% along b and 41% along c, a contrast of 13 points by the unrounded values.", "Between 0.5 and 5 eV, a small sphere of it in water absorbs with its most prominent peak at 4.83 eV, where its cross-section for each volume is 69 μm² per μm³ and ε is −2.1 + 3.1i for the polarisation that absorbs most. The sphere's plasmon needs ε₁ near −3.5 and a small ε₂.", "From 3.43 eV to 5.12 eV, ε₁ is negative for one polarisation and positive for another, and that is the widest of several such stretches. But to count as hyperbolic it has to be larger in size than ε₂ in both, and no such range is 0.05 eV wide. Within that stretch it comes nearest at 4.72 eV, where ε is −2.9 + 3.9i along a, 1.5 + 2.5i along b and 5.4 + 6.9i along c.", "The remaining notes are on the crystal's structure and ground state.", "The ground state's bands, in r²SCAN, touch or overlap only slightly, and that functional can close a real gap."]}, "run_times": {"this_property": ["r²SCAN single point with independent-particle optics (10 atoms, 504 k-points, 52 empty bands): 25 min on 4 vCPUs (AMD EPYC)."]}}